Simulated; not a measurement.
{"formula": "Co2MnGe", "space_group": "Fm-3m", "property": "relaxed structure and ground state", "method": {"name": "PBEsol", "program": "VASP 6.6.1", "in_general": "The crystal is relaxed with density functional theory in VASP, a plane-wave PAW code, using PBEsol, a GGA functional, with spin. DFT starts from a learned potential's guess (PET-MAD or PET-OMat) where that lies near the starting structure, and from the starting structure too where the guess goes far. A few collinear magnetic orders are tried wherever a moment survives, and the relaxation keeps the starting symmetry unless such an order lowers it. All this is at 0 K, for perfectly ordered crystals, without zero-point energy, spin–orbit coupling, a Hubbard U or long-range dispersion forces. VASP gives the energies, forces and stresses, and our own optimiser moves the atoms and the cell, with the stress corrected for the finite cutoff."}, "structure": {"cell": {"a": 5.655}, "sites": [["Co", "8c", 0.25, 0.25, 0.25], ["Mn", "4a", 0, 0, 0], ["Ge", "4b", 0.5, 0.5, 0.5]], "relaxed_in": "PBEsol", "starting_structure": "a calculated one from the Materials Project", "before_relaxation": {"space_group": "Fm-3m", "cell": {"a": 5.686}, "sites": [["Co", "8c", 0.25, 0.25, 0.25], ["Mn", "4a", 0, 0, 0], ["Ge", "4b", 0.5, 0.5, 0.5]]}}, "values": {"volume_Å3_per_atom": 11.3, "density_g_per_cm3": 9.01, "formation_energy_eV_per_atom": -0.244, "band_gap_eV": 0.0, "magnetic_order": "ferromagnetic", "net_spin_moment_μB_per_formula_unit": 5.0, "largest_atomic_spin_moment_μB": 2.91}, "notes_on_the_results": {"notes": ["Relaxed Co₂MnGe: space group Fm-3m, 4 atoms in the primitive cell, 11.30 Å³ per atom, 9.01 g/cm³", "Neighbours: Co has 4 Mn at 2.45 Å, 4 Ge at 2.45 Å and 6 Co at 2.83 Å. Mn has 8 Co at 2.45 Å and 6 Ge at 2.83 Å. Ge has 8 Co at 2.45 Å and 6 Mn at 2.83 Å. The shortest Mn–Mn distance is 4.00 Å and Ge–Ge 4.00 Å.", "Formation energy: −0.244 eV per atom, from ferromagnetic hcp Co (space group P6_3/mmc), α-Mn (space group I-43m, taken as ferrimagnetic, unlike the real metal) and Ge (space group Fd-3m).", "Magnetism: ferromagnetic, with a net moment of 5.00 μB per formula unit (μ₀M = 1.289 T). The moments within atomic spheres, whose radii are about 0.4 of each atom's shortest bond and so grow with it, are Co 1.04, Mn 2.91 μB.", "This is the lowest state found from nine collinear starts. On the structure relaxed from parallel spins, rougher runs with fewer k-points give the states these energies in meV per Co or Mn atom, by the share of pairs that are opposed: parallel, 0; 1/4 of Co–Mn at 2.45 Å, 1/3 of Co–Co at 2.83 Å and half of Mn–Mn at 4.00 Å (0.8 μB on Co), +105; 1/4 of Co–Mn at 2.45 Å, half of Co–Co at 2.83 Å and half of Mn–Mn at 4.00 Å (0.6 μB on Co), +127. With each relaxed and with the full k-points, the best other state of this shape lies 126 meV per Co or Mn atom higher. One opposed order ends in a cell of another shape, which differs from this one by a strain of up to 15%, and lies 72 meV per Co or Mn atom above this state. That isn't a coupling of the spins, and isn't counted as one. An order that turns over less often, as with two layers up and two down, or unevenly, as with one spin in four, lies closer to parallel spins, at +105 meV per Co or Mn atom in the rougher runs, but isn't counted as the best other state. The list leaves out further states, from +130 up.", "Band gap (PBEsol): none, so it is a metal. The density of states at the Fermi level, averaged over about 0.1 eV, is 0.30 per eV per atom. Its spin polarisation is 100%, in favour of the majority spin. It is a half-metal: the minority spin has a gap of 0.51 eV, with the Fermi level 0.13 eV above the gap's lower edge."]}, "run_times": {"this_calculation": ["VASP, PBEsol single point, 12 runs: from 12 s (4 atoms, 8×8×8 k-mesh, light settings) to 3.1 min (4 atoms, 8×8×8 k-mesh, spin-polarised, light settings) on 16 vCPUs (AMD EPYC), summing to 19 min.", "VASP, PBEsol single point (16 atoms, 128 k-points, spin-polarised, light settings): 7.7 min on 32 vCPUs (AMD EPYC).", "The learned potential PET-OMat, finite-difference Hessian to precondition DFT's relaxation, 9 runs: from 11 s (4 atoms) to 15 s (8 atoms) on 4 vCPUs (AMD EPYC), summing to 1.9 min.", "VASP, PBEsol relaxation, 9 runs (spin-polarised): from 57 s (4 atoms, 432 k-points, 3 steps) to 12 min (8 atoms, 216 k-points, 11 steps) on 16 vCPUs (AMD EPYC), summing to 57 min.", "VASP, PBEsol single point with band energies (4 atoms, 13×13×13 k-mesh, bands at 107 k-points, spin-polarised): 85 s on 16 vCPUs (AMD EPYC).", "Together these used 25 vCPU-hours."]}}